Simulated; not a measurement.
{"formula": "Ba2CdPuS5", "space_group": "Cmc2_1", "property": "electric field gradients and quadrupole couplings", "method": {"name": "r²SCAN+rVV10", "program": "dft", "known_error": "In our tests on 74 crystals, none a known magnet or with a U, 83 quadrupole couplings lay typically 10% from the measured ones, but small ones can be far off, and in four salts with nearly degenerate d orbitals Fe's Mössbauer splittings were mostly 1.6 to 3 times too large."}, "notes": ["The gradients are for atoms at rest. Vzz is the tensor's principal value of largest size. A coupling is the size of eQVzz/h, for the isotope's tabulated quadrupole moment Q (Stone, IAEA, INDC(NDS)-0833, 2021). A site's number counts its element's sites in the structure's order.", "Spin–orbit coupling is left out, which can move the gradients at and beside Pu. In our tests it moved some heavy elements' by next to nothing, and Bi's in Bi₂Se₃ by over half.", "The gradients are those of the magnetic state, whose order, uneven filling of the orbitals or slight distortion can give a site a gradient or an asymmetry that the structure's symmetry forbids. Where it makes a site's atoms differ, the largest is given. An NQR line leaves out the hyperfine field of that order, which would split it.", "The remaining notes are on the crystal's structure and ground state.", "A partly filled 5f shell has several states in r²SCAN, and a calculation can end in one that is up to 0.1 eV per atom above the lowest, with another gap and another ranking of the magnetic orders.", "r²SCAN puts the filled 5f levels of plutonium too high and the empty ones too low, so the real gap may be much wider than r²SCAN's.", "With spin–orbit coupling a gap in r²SCAN+rVV10 is usually too narrow, so it needn't be nearer the real one than the gap without.", "r²SCAN+rVV10 can choose the wrong magnetic order, or give one to a crystal that really has none."], "caution": "The crystal's structure or ground state is in some doubt; see the notes after the results.", "values": {"sites": {"Ba1": {"Vzz_1e21_V_per_m2": -9.76, "asymmetry": 0.72, "isotope": "137Ba", "quadrupole_coupling_size_MHz": 55.7, "highest_NQR_line_MHz": 30.1}, "Ba2": {"Vzz_1e21_V_per_m2": 6.05, "asymmetry": 0.41, "isotope": "137Ba", "quadrupole_coupling_size_MHz": 34.5, "highest_NQR_line_MHz": 17.7}, "Cd": {"Vzz_1e21_V_per_m2": 15.6, "asymmetry": 0.51}, "Pu": {"Vzz_1e21_V_per_m2": null}, "S1": {"Vzz_1e21_V_per_m2": 4.93, "asymmetry": 0.72, "Vzz_axis": "along a", "isotope": "33S", "quadrupole_coupling_size_MHz": 8.28, "highest_NQR_line_MHz": 4.49}, "S2": {"Vzz_1e21_V_per_m2": -2.75, "asymmetry": 0.12, "Vzz_axis": "along b", "isotope": "33S", "quadrupole_coupling_size_MHz": 4.61, "highest_NQR_line_MHz": 2.31}, "S3": {"Vzz_1e21_V_per_m2": 0.65, "asymmetry": 0.05, "Vzz_axis": "at 75° to its shortest bond (to Pu)", "isotope": "33S", "quadrupole_coupling_size_MHz": 1.1, "highest_NQR_line_MHz": 0.548}, "S4": {"Vzz_1e21_V_per_m2": -0.54, "asymmetry": 0.79, "Vzz_axis": "at 66° to its shortest bond (to Pu)", "isotope": "33S", "quadrupole_coupling_size_MHz": 0.904, "highest_NQR_line_MHz": 0.497}, "S5": {"Vzz_1e21_V_per_m2": 8.28, "asymmetry": 0.09, "Vzz_axis": "towards a neighbouring Cd", "isotope": "33S", "quadrupole_coupling_size_MHz": 13.9, "highest_NQR_line_MHz": 6.95}}}, "structure": {"cell": {"a": 4.188, "b": 17.796, "c": 12.817}, "sites": [["Ba", "4a", 0, 0.1092, 0], ["Ba", "4a", 0, 0.1283, 0.3767], ["Cd", "4a", 0, 0.4556, 0.2368], ["Pu", "4a", 0, 0.2078, 0.672], ["S", "4a", 0, 0.0578, 0.6297], ["S", "4a", 0, 0.2859, 0.036], ["S", "4a", 0, 0.3069, 0.3104], ["S", "4a", 0, 0.3551, 0.6848], ["S", "4a", 0, 0.4957, 0.915]], "relaxed_in": "r²SCAN+rVV10", "starting_structure": "a calculated one from the Alexandria database"}, "ground_state": {"method": "r²SCAN+rVV10", "program": "dft", "energy_above_hull_meV_per_atom": 3, "magnetic_order": "ferromagnetic"}, "notes_on_the_results": {"notes": ["In 10²¹ V/m², Vzz comes out as +21.1 (asymmetry 0.62) at Pu. That isn't given as a value, since the f shell may be partly filled, and this calculation can't be relied on for which of its orbitals are filled.", "By Löwdin's projections, S1's p orbital along the axis of Vzz holds 1.58 electrons, and the two across it 1.62 each on average; S2's p orbital along the axis of Vzz holds 1.59 electrons, and the two across it 1.51 each on average; S5's p orbital along the axis of Vzz holds 1.57 electrons, and the two across it 1.65 each on average. These counts move charge from anions to cations, so they compare only between sites with like neighbours, and to about 0.03 electron. In our tests an imbalance of under 0.2 electron followed the gradient poorly.", "The remaining notes are on the crystal's structure and ground state.", "The ground state's moments on plutonium are the spins alone, without the orbital moments that spin–orbit coupling brings. The real moments on plutonium, and their order, may be quite different, or they may vanish."]}, "run_times": {"this_property": ["r²SCAN+rVV10 single point with electric field gradients (18 atoms, 120 k-points, spin-polarised): 2.0 min on 16 vCPUs (Intel Xeon).", "r²SCAN+rVV10 single point (18 atoms, 120 k-points, spin-polarised): 2.2 min on 16 vCPUs (Intel Xeon).", "Together these used 68 vCPU-minutes."]}}